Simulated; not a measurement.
{"formula": "BaLa4Cu5O12", "space_group": "P4/m", "property": "effective masses", "method": {"name": "r²SCAN without spin–orbit coupling or phonons, as the bare bands' conductivity masses, averaged over each edge's carriers at 300 K", "program": "The DFT code and BoltzTraP2 26.3.1", "known_error": "We have no test on magnets, whose masses depend strongly on the functional."}, "notes": ["A carrier's mass is the harmonic mean over directions.", "The distance to the next band is the least at one k-point, among the states within 0.1 eV of the edge.", "The moments are held in their order, which a real crystal may have lost at 300 K. Another order, even of nearly the same energy, can halve or double a heavy mass.", "The remaining notes are on the crystal's structure and ground state.", "r²SCAN binds monovalent Cu in oxides too weakly against divalent Cu and the metal, by about 0.1 eV for each Cu atom in our test against measurement. So it makes Cu₂O unstable against CuO and Cu, though the real one is stable.", "r²SCAN can choose the wrong magnetic order, or give one to a crystal that really has none."], "caution": "Some of these results are doubtful; see the notes after them.", "values": {"electron_mass_mₑ": 1.2, "electron_masses_by_direction_mₑ": {"in the ab plane": 1.3, "along c": 1.1}, "electron_density_of_states_mass_mₑ": 1.2, "effective_density_of_conduction_states_at_300_K_per_cm3": 3.1e+19, "distance_to_the_next_conduction_band_of_its_spin_eV": 0.37, "hole_mass_mₑ": 1.1, "hole_masses_by_direction_mₑ": {"in the ab plane": 6.5, "along c": 0.41}, "hole_density_of_states_mass_mₑ": 4.6, "effective_density_of_valence_states_at_300_K_per_cm3": 2.5e+20, "distance_to_the_next_valence_band_of_its_spin_eV": 0.0}, "structure": {"cell": {"a": 8.661, "c": 3.846}, "sites": [["Ba", "1a", 0, 0, 0], ["La", "4j", 0.2022, 0.3733, 0], ["Cu", "1d", 0.5, 0.5, 0.5], ["Cu", "4k", 0.0945, 0.6688, 0.5], ["O", "4j", 0.0901, 0.6533, 0], ["O", "4k", 0.1046, 0.2334, 0.5], ["O", "4k", 0.2881, 0.5558, 0.5]], "relaxed_in": "r²SCAN", "starting_structure": "a calculated one from the Materials Project"}, "ground_state": {"method": "r²SCAN", "program": "dft", "energy_above_hull_meV_per_atom": 6, "magnetic_order": "antiferromagnetic"}, "notes_on_the_results": {"notes": ["The gap of these bands, 0.64 eV, is well under HSE06's, 2.76, but HSE06 can overstate the gaps of such compounds, so either may be the nearer.", "The magnetic cell is twice as large as the crystal's primitive cell. That folds the bands, so the next band can be the same one, brought from another wavevector.", "The remaining notes are on the crystal's structure and ground state.", "Without a U, the gap in r²SCAN of a compound with moments on an open d shell can be several times too narrow."]}, "run_times": {"this_property": ["r²SCAN single point with band energies, 10 runs (44 atoms, 72 k-points, spin-polarised): from 29 s (bands at 1 k-point) to 3.7 min (bands at 160 k-points) on 16 vCPUs (AMD EPYC), summing to 21 min.", "BoltzTraP2, band interpolation and Boltzmann transport (44 atoms, 14 bands, 420 irreducible k-points): 15 s on 4 vCPUs (Intel Xeon).", "Together these used 5.7 vCPU-hours."]}}